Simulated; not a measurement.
{"property": "XPS core-level shifts at a defect", "host": "α-quartz SiO₂", "formula": "SiO2", "space_group": "P3_221", "defect": "Ge on a site of Si next to Ge on a site of Si", "symbol": "Ge_Si–Ge_Si(0)", "charge": 0, "series": ["Core-level shifts of Ge in α-quartz SiO₂", "Core-level shifts of the host's atoms around a guest on a site of Si next to Ge on a site of Si in α-quartz SiO₂"], "method": "Every value is calculated by DFT, and not measured, in the plane-wave PAW program VASP 6.6.1. The cell has 144 sites, on a lattice from r²SCAN in our DFT code, with one mean-value k-point, a cutoff of 410 eV, a finer grid for the density than usual and the PAW files Ge_d_GW, O and Si_GW. The start is the lowest state of this charge in an earlier search of many sites, shapes and spins, in r²SCAN and HSE06. Its relaxation is in the meta-GGA r²SCAN, as a closed shell. That state's bonds, charges and core levels are used to choose at most three atoms, within 5.5 Å of the defect. On that structure, r²SCAN, the screened hybrid HSE06 and the GGA PBEsol give each one's binding energy as the difference of two total energies (ΔSCF), without and with a whole core hole. Its electron leaves the cell, the valence electrons relax, and the atoms and the other core electrons are held. The hole has no spin, and there is no spin–orbit coupling. Such an energy holds a constant of the PAW file, so only its shift is given, from a reference in the same supercell. Our own code aligns each cell with the perfect one by its far atoms' core levels, and takes out the potential of a charged defect's images, as Kumagai and Oba's point charges (Phys. Rev. B 89, 195205) in the crystal's calculated static permittivity. Bader charges are from critic2, with the smooth valence density summed in the whole density's basins, so they can differ from all-electron ones. The warm-ups start from neutral atoms' density, which in a charged cell draws a harmless warning from VASP's mixer (BRMIX).", "definitions": "A positive shift is to a higher binding energy. It's that between two peaks of one sample, with one Fermi level, in the limit of few defects. A defect that moves the Fermi level also moves all the peaks together, which isn't counted. A charged defect's own potential is counted, with no screening by free carriers or by a nearby defect of the other sign. The initial-state part is from the Kohn–Sham core level in the ground state, and the screening part is the rest, which is negative where the electrons screen the hole better than at the reference. The final state is the one that an SCF with a closed shell reached, and there are no satellites, widths or intensities. Few atoms lie beside a dilute defect, so a shift doesn't show that its peak could be seen. A small v is a vacancy.", "lab_check": "This method missed its lab check, whose mark was a mean miss of 25%. On 36 shifts of a host's atom with one or two known bonds changed, r²SCAN's mean miss was 0.63 eV, or 56% of the measured shifts' mean size (59% in HSE06 and 52% in PBEsol). Of the 34 that were measured at 0.3 eV or more, it gave 33 the right sign and 1 almost no shift, but it gave the smaller shift of Si–H in silicon the wrong sign. All are lines of O, C, Si, Ge or As, so no metal's line was checked, and none was measured at a lone defect in a bulk crystal. They are of the same bond at a surface, at an interface or in a film, where its strain, screening and charge differ. Our shift was too large in 13 of the 14 where our defect was charged (mostly O–H), and too small in 15 of the 22 where it was neutral. On 6 shifts between two forms of a guest, mostly in heavily doped or implanted samples, r²SCAN's mean miss was 2.55 eV (89%), with every sign right. Most of that miss is from two shifts in SiO₂ between forms of opposite charge, which it made about 2.5 times too large.", "known_error": "In our tests in r²SCAN, a cell about twice as large moved 35 shifts at 16 charged defects by a mean 0.02 eV (1.5% of their mean size) and at most 0.08, and 12 shifts at 6 neutral ones by a mean 0.04 eV (6%) and at most 0.15, at a deep defect in silicon. A cutoff of 600 eV with harder PAW files for the light elements moved 20 shifts by a mean 0.01 eV (0.7%). Like atoms' core levels in the perfect cells differ by up to 0.04 eV, and mostly by under 0.01, so a shift of under 0.1 eV means little. Searching 61 defects again, with three times the random moves, found a lower state at 7 of their 183 stable charges (4%).", "lines": [{"line": "Ge 2p", "atom": "Ge1", "which": "the defect's own Ge", "neighbours_in_r²SCAN": "4 O at 1.73 to 1.74 Å", "Bader_charge_in_r²SCAN_e": 2.57, "against": "the line of Ge_Si(0) in the same crystal", "shift_eV": {"r²SCAN": -0.07, "HSE06": -0.07, "PBEsol": -0.07}, "agreement_between_methods": "The three methods agree that it's within 0.1 eV of zero. They span 0.00 eV.", "parts_in_r²SCAN_eV": {"initial_state": -0.02, "screening": -0.05}, "alignment_and_images_included_in_r²SCAN_eV": -0.01, "reference_sites_in_r²SCAN": [{"neighbours": "4 O at 1.73 to 1.74 Å", "Bader_charge_e": 2.58}]}, {"line": "O 1s", "atom": "O6", "which": "the O whose bonds the defect changes most, or one of several such, which is on or near a site of its own, 1.7 Å from the nearest part of the defect", "neighbours_in_r²SCAN": "2 Ge at 1.74 Å", "Bader_charge_in_r²SCAN_e": -1.27, "against": "the line of O in the perfect crystal", "shift_eV": {"r²SCAN": -0.3, "HSE06": -0.25, "PBEsol": -0.26}, "agreement_between_methods": "The three methods agree on the sign. They span 0.05 eV, or 19% of their mean size.", "parts_in_r²SCAN_eV": {"initial_state": 0.47, "screening": -0.77}, "alignment_and_images_included_in_r²SCAN_eV": -0.03, "reference_sites_in_r²SCAN": [{"neighbours": "2 Si at 1.61 to 1.62 Å", "Bader_charge_e": -1.63}]}], "structure_in_r²SCAN": {"shape": "One Ge lies on a 4-fold site of Si, with 4 O at 1.73 to 1.74 Å. One Ge lies on a 4-fold site of Si, with 4 O at 1.73 to 1.74 Å. Those two atoms are 3.16 Å apart.", "largest_force_eV_per_Å": 0.02, "triplet_above_the_closed_shell_at_this_structure_and_k_point_eV": 6.28, "nearest_and_most_shifted_atoms": {"columns": "atom, x, y and z (Å from the defect's middle), Bader charge (e), and initial-state shift (eV; Ge 2p, O 1s and Si 2p) from its own site in the perfect crystal, or for one of the defect's own atoms from its reference", "rows": ["Ge1 0.484 -1.187 -0.926 +2.57 -0.02", "Ge2 -0.484 1.187 0.926 +2.57 -0.02", "O3 -0.528 -2.471 -1.496 -1.46 +0.19", "O4 1.142 1.391 1.490 -1.46 +0.25", "O5 -1.071 2.709 0.339 -1.46 +0.22", "O6 -0.594 0.078 -0.416 -1.27 +0.47", "O7 1.518 -0.631 -2.209 -1.46 +0.22", "O8 -1.445 0.580 2.243 -1.46 +0.22", "O9 1.481 -1.726 0.396 -1.46 +0.25", "Si10 -2.002 3.159 -0.913 +3.25 -0.01", "Si11 -2.957 0.843 2.755 +3.25 -0.04", "Si12 2.005 0.817 -2.742 +3.25 -0.01", "Si13 1.993 -3.168 0.931 +3.25 +0.02", "Si14 -0.493 -3.527 -2.722 +3.25 -0.03", "Si15 2.034 0.822 2.721 +3.25 +0.00", "O16 -3.889 1.337 1.527 -1.63 +0.05", "O17 2.032 -4.242 -0.282 -1.63 +0.06"]}, "references": {"Ge_Si(0)": "One Ge lies on a 4-fold site of Si, with 4 O at 1.73 to 1.74 Å."}, "primitive_cell_Å": ["4.9192 0.0000 0.0000", "-2.4596 4.2602 0.0000", "0.0000 0.0000 5.4160"], "supercell_matrix": [[-2, 1, 0], [-2, -3, 0], [2, 1, 2]], "nearest_image_Å": 13}, "run_times": ["r²SCAN relaxation in VASP, with core levels and a triplet's single point, 2 runs (144 atoms): 1,055 to 1,355 s each on 16 vCPUs (AMD EPYC).", "r²SCAN relaxation of the perfect cell in VASP, with core levels (144 atoms): 308 s on 16 vCPUs (AMD EPYC).", "r²SCAN single point in VASP, and its Bader charges in critic2, 3 runs (144 atoms): 343 to 517 s each on 16 vCPUs (AMD EPYC).", "r²SCAN single points without a core hole and with each, in VASP, from a semilocal warm-up, 3 runs (144 atoms): 367 to 487 s each on 16 vCPUs (AMD EPYC).", "HSE06 single point without a core hole, in VASP, from a semilocal warm-up, 3 runs (144 atoms): 555 to 655 s each on 16 vCPUs (AMD EPYC, Intel Xeon).", "HSE06 single point with a core hole, in VASP, from a semilocal warm-up, 4 runs (144 atoms): 628 to 1,262 s each on 16 vCPUs (AMD EPYC).", "PBEsol single points without a core hole and with each, in VASP, from a semilocal warm-up, 3 runs (144 atoms): 124 to 239 s each on 16 vCPUs (AMD EPYC).", "PBEsol single point without a core hole, in VASP, from a semilocal warm-up (144 atoms): 79 s on 16 vCPUs (Intel Xeon)."]}